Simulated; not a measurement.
{"material": "amorphous Hf₈₃Zr₁₇ oxide", "nominal_atomic_percent": {"Hf": 27.67, "O": 66.67, "Zr": 5.67}, "how_its_cells_were_made": "The learned potential PET-MAD-S 1.6 cooled 6 melts of about 101 atoms (starting temperature 4200 to 4400 K) at 93 to 97 K/ps, with its pressure corrected to DFT's, to 45% of their starting temperature, and then to 300 K in a few ps. VASP, in r²SCAN+rVV10 without spin, then relaxed each glass's atoms and volume at 0 K. Springs kept the hot anions from pairing. So fast a quench leaves more disorder than a real glass has, and the composition may really crystallise or unmix.", "cell": "Number 1 of 6. One cell's values scatter about the glass's.", "atoms_in_the_cell": {"Hf": 28, "O": 68, "Zr": 6}, "structure": {"method": "A learned potential's quench, last relaxed in r²SCAN+rVV10 by our DFT code.", "cubic_cell_side_angstrom": 10.886, "positions_angstrom": {"Hf": [[2.2, 5.96, 5.27], [3.52, 4.9, 2.12], [7.51, 4.58, 1.03], [0.13, 4.04, 2.59], [2.27, 9.45, 4.26], [5.01, 4.92, 6.8], [8.74, 0.12, 1.36], [9.69, 1.43, 7.83], [10.33, 4.48, 9.95], [0.5, 6.81, 8.16], [7.8, 4.55, 4.27], [7.22, 9.32, 6.68], [10.36, 7.77, 4.9], [6.99, 1.93, 6.0], [9.0, 9.58, 9.43], [5.23, 7.21, 4.25], [0.78, 7.53, 1.69], [5.98, 10.1, 3.31], [1.11, 0.56, 2.19], [1.21, 9.83, 9.94], [7.08, 6.82, 9.45], [8.42, 7.63, 1.74], [10.29, 4.35, 6.02], [5.96, 0.83, 10.86], [3.73, 8.47, 7.46], [2.12, 3.32, 7.68], [2.6, 2.42, 10.8], [5.28, 7.99, 0.76]], "O": [[1.51, 7.5, 3.94], [10.19, 9.95, 0.44], [10.67, 0.18, 9.01], [6.89, 0.91, 1.97], [6.25, 5.73, 5.16], [3.77, 6.74, 1.06], [6.76, 2.99, 10.64], [9.95, 5.41, 8.06], [8.22, 5.15, 9.98], [9.98, 6.95, 0.68], [0.99, 4.62, 4.46], [7.97, 0.31, 10.41], [5.43, 0.71, 9.06], [7.21, 0.1, 4.92], [1.3, 2.63, 1.79], [2.55, 1.64, 6.59], [9.72, 4.1, 1.01], [4.44, 1.91, 0.82], [5.04, 7.42, 9.65], [7.74, 8.53, 10.78], [5.42, 9.47, 7.6], [1.34, 5.56, 1.98], [1.08, 3.21, 9.6], [8.11, 9.65, 2.67], [0.93, 7.43, 6.28], [3.27, 2.12, 8.96], [0.22, 9.83, 4.83], [10.04, 7.94, 2.95], [9.4, 6.04, 5.21], [4.03, 6.89, 6.16], [2.82, 9.97, 8.73], [8.1, 5.83, 2.66], [3.41, 3.99, 5.89], [8.26, 3.77, 6.2], [1.3, 5.11, 6.96], [5.48, 4.52, 1.84], [4.86, 0.85, 3.57], [7.91, 8.11, 8.18], [1.42, 9.51, 2.34], [7.6, 3.3, 2.57], [8.57, 10.46, 7.66], [6.12, 8.77, 5.06], [8.8, 8.89, 5.42], [6.71, 6.45, 0.57], [1.83, 0.5, 0.28], [2.22, 0.67, 3.85], [10.06, 0.84, 2.74], [3.07, 9.71, 6.11], [2.46, 7.32, 8.46], [1.05, 5.77, 9.85], [3.65, 4.89, 8.4], [10.68, 8.5, 8.97], [5.81, 3.21, 7.31], [9.67, 3.67, 4.07], [1.76, 8.19, 0.06], [5.36, 9.96, 0.99], [7.66, 1.76, 7.88], [3.66, 6.01, 3.78], [3.12, 4.34, 0.2], [6.42, 5.48, 8.17], [9.32, 2.95, 9.14], [5.05, 1.1, 6.11], [3.67, 3.21, 3.22], [6.25, 7.88, 2.58], [6.17, 3.12, 4.57], [4.11, 8.98, 3.52], [9.24, 1.32, 5.78], [0.2, 2.76, 7.03]], "Zr": [[3.61, 1.96, 4.86], [9.33, 10.73, 4.53], [3.09, 6.12, 9.98], [7.31, 3.55, 8.76], [5.65, 2.54, 2.57], [3.98, 0.56, 7.76]]}}, "density": {"method": "The volume that VASP's r²SCAN+rVV10 gave after the learned potential's quench.", "known_error": "It was 4% from the measured density (root mean square) in 45 oxide glasses and dense films.", "g_per_cm3": 8.54}, "thermal_conductivity": {"method": "Calculated by the harmonic theory of Allen and Feldman, in r²SCAN+rVV10 without spin, by our plane-wave PAW DFT code. That relaxed the cell's atoms again at its volume, to 0.003 eV/Å, and found its force constants by perturbation theory, at 500 eV and Γ. They were interpolated to 4×4×4 wavevectors, with the long-ranged forces of the Born charges. A mode's diffusivity sums its couplings to the others by the heat flux, and we gave that sum's delta function a Gaussian's standard deviation of 1.1 meV, which is four spacings of the lower half of the modes. The modes have Bose–Einstein statistics, and the structure is frozen at every temperature. Anharmonicity, the long free paths of sound waves, any electrons' heat and a film's interfaces are left out.", "known_error": "It usually reads low, and it failed its check on films. For about 55 bulk oxide glasses at room temperature, it gave a median 0.8 of the measured value, and 0.65 to 1.1 for eight in ten. About a quarter of those were measured as diffusivities, which we multiplied by our own heat capacities. For 19 oxide and nitride films the median was 0.8 too, but that range was 0.5 to 1.6, and it predicted the changes between one laboratory's films no better than assuming none. In–Zn and In–Ga–Zn oxides read 0.45 to 0.75, and no oxide of Hf or Zr could be checked. Other temperatures are nearly unchecked, and the cold values can be much lower still, as Si₃N₄'s was at 100 K.", "at_300_k_w_per_m_k": 0.845, "along_x_y_and_z_at_300_k_w_per_m_k": [0.809, 0.844, 0.881], "by_temperature_w_per_m_k": {"100 K": 0.413, "150 K": 0.575, "200 K": 0.696, "250 K": 0.783, "300 K": 0.845, "400 K": 0.922, "500 K": 0.965, "600 K": 0.99}}, "dielectric_response": {"method": "Perturbation theory in r²SCAN+rVV10 by our DFT code, on a shifted 2×2×2 mesh, with the ions' part from the harmonic modes at Γ. One soft mode can dominate that part in a cell.", "known_error": "These weren't themselves checked against measurements. In 356 oxide cells both constants were a median 2% above those of a method in VASP, whose static constant erred by about 25% against measured oxides. That one was 1.6 to 1.8 times too high for five of nine films with much La or Zr, and only 0.4 to 0.6 of the four highest measured constants, those of Nb₂O₅, SrTa₂O₆, LaLuO₃ and a bismuth borate.", "electronic_dielectric_constant": 4.37, "static_dielectric_constant": 21.2, "mean_born_charges_e": {"Hf": 5.04, "O": -2.52, "Zr": 5.11}}, "run_times": ["r²SCAN+rVV10 relaxation, perturbation theory with a field and Allen–Feldman sums in our DFT code (102 atoms): 913 s on 16 vCPUs (AMD EPYC)."]}